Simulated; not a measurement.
{"formula": "Ba6AsS2I3", "space_group": "C2/m", "property": "Bader charges", "method": {"name": "r²SCAN+rVV10, with Bader's analysis of the density", "program": "our DFT code", "known_error": "In our tests on over 100 crystals, our DFT code's and VASP's mean charges of an element differed by 0.01 e in the median, and by about 0.3 e at most, in perchlorates, where our DFT code's match a calculation with all the electrons."}, "notes": ["A Bader charge is not an oxidation state: in a salt it's usually smaller, and in an alloy it also counts how the atoms share the space.", "Our own script averages the atoms' charges, and gives any maximum of the density on a bond between two like atoms of a non-metal or metalloid to those atoms.", "Electrons between the atoms, as in an electride, count as an atom's unless the density has a maximum there.", "The values leave out spin–orbit coupling."], "values": {"mean_charges_e": {"Ba": 1.29, "As": -1.95, "S": -1.56, "I": -0.9}, "mean_basin_volumes_Å3": {"Ba": 30.0, "As": 46.0, "S": 37.5, "I": 51.3}}, "structure": {"cell": {"a": 8.058, "b": 13.961, "c": 8.519, "beta": 108.31}, "sites": [["Ba", "4i", 0.2671, 0, 0.7915], ["Ba", "8j", 0.2382, 0.1682, 0.2095], ["As", "2a", 0, 0, 0], ["S", "4g", 0, 0.3329, 0], ["I", "2d", 0, 0.5, 0.5], ["I", "4h", 0, 0.165, 0.5]], "relaxed_in": "r²SCAN+rVV10", "starting_structure": "a calculated one from the Alexandria database"}, "ground_state": {"method": "r²SCAN+rVV10", "program": "our DFT code", "energy_above_hull_meV_per_atom": 0, "magnetic_order": "none"}, "run_times": {"this_property": ["Our DFT code, r²SCAN+rVV10 single point with Bader charges (12 atoms, 200 k-points): 20 s on 16 vCPUs (AMD EPYC)."]}}